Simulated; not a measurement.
{"formula": "Ag2HgSnTe2S2", "space_group": "C2", "property": "point defect", "of": {"defect": "La on Hg's site"}, "method": {"name": "HSE06 supercell at one k-point, with the atoms held where r²SCAN+rVV10 left them after a search in PBEsol, and corrected for its size", "program": "VASP 6.6.1, with our DFT code for the band gap and the permittivities, and pydefect 0.10.1 for the correction"}, "notes": ["Charges from +1 to −1 were calculated, in a supercell of 48 atoms whose images lie 11.4 Å apart. There, at one mean-value k-point, away from Γ, VASP relaxed twelve defect structures with PBEsol, and then, with r²SCAN+rVV10, the best at each charge that the defect held. A relaxation stops, often at its first step in the second functional, once it is predicted to gain under 4 meV more in the first or 8 meV in the second, and that gain is counted. One that runs out of steps may have up to 50 meV left. The size correction (after Kumagai and Oba) uses a static permittivity of 13.5 to 17.2 by axis, from our DFT code's perturbation theory with r²SCAN. That functional gives this crystal a direct gap of only 0.26 eV, so the permittivity is a rough one, from a coarse k-mesh that avoids the points of high symmetry.", "Where La has a partly filled d or f shell, its levels are less sure, since its structures and spins come from semilocal functionals, and a hybrid too can misplace such a shell.", "A shallow level's depth isn't the hybrid's own, since the model takes its mass and permittivity from the study in r²SCAN.", "The remaining notes are on the crystal's structure and ground state.", "The ground state's two gaps alone don't show whether spin–orbit coupling has inverted the bands.", "r²SCAN+rVV10 puts Cu's and Ag's filled d levels too high, so such a compound's gap is typically 0.6 to 1.1 eV too narrow, and can close."], "caution": "Some of these results are doubtful; see the notes after them.", "structure": {"cell": {"a": 13.695, "b": 6.025, "c": 6.037, "beta": 115.1}, "sites": [["Ag", "4c", 0.247, 0, 0.3164], ["Hg", "2a", 0, 0.5451, 0], ["Sn", "2b", 0, 0.0584, 0.5], ["Te", "4c", 0.1405, 0.7852, 0.8666], ["S", "4c", 0.1143, 0.2687, 0.3588]], "relaxed_in": "r²SCAN+rVV10", "starting_structure": "a calculated one from the Open Quantum Materials Database"}, "values": {"host_band_gap_eV": 0.65, "stable_charges": [1, 0], "transition_levels": [{"charges": "+1/0", "above_valence_band_eV": 0.65, "below_conduction_band_eV": 0.0, "kind": "shallow donor"}]}, "ground_state": {"method": "r²SCAN+rVV10", "program": "our DFT code", "energy_above_hull_meV_per_atom": 59, "magnetic_order": "none"}, "notes_on_the_results": {"notes": ["VASP then ran HSE06 on two of the defect's structures and on the perfect cell, with the atoms held. Those are the states that were stable in r²SCAN or might become so, with any other spin that lay lowest in PBEsol but that neither of the two could hold, and the hybrid hasn't tested any other charge. The valence-band top is the perfect cell's highest level, moved by r²SCAN's step from its k-point to the true top, and the gap of 0.7 eV is HSE06's by our DFT code. These values leave out spin–orbit coupling, which narrows the ground state's gap by 0.07 eV.", "As the Fermi level rises through the gap, the defect's charge goes from +1 to 0. (+1/0) is shallow: no deeper state of its electron was found, and a hydrogen-like model with a calculated band mass of 0.1 free-electron masses binds it by under 0.01 eV. No negative state was found to be stable in the gap.", "Counting from the valence-band top, the study from r²SCAN+rVV10's energies, in the same gap, has (+1/0) shallow, under 0.01 eV from the conduction-band bottom by a hydrogen-like model.", "At a charge of +1, it has 2 S at 2.74 to 2.79 Å and 4 Te at 3.17 to 3.64 Å, where Hg had 2 S at 2.65 Å and 2 Te at 2.79 Å, and lies 1.5 Å off the site, and one Te atom has moved 0.7 Å towards the defect's site.", "In HSE06 some of the charge is in a band at a charge of 0, so that state is left out.", "These further numbers aren't settled. A state at a charge of 0 isn't counted, since some of the charge is in a band. If it is counted, then by HSE06's own states, at +1 and 0, (+1/0) lies 0.75 eV inside the conduction band. The energy of so spread an electron depends on the cell. At its one k-point, the perfect crystal's lowest empty level lies 0.95 eV above the conduction-band bottom, and the electron gains up to 0.10 eV by exchange with itself.", "With so narrow a gap in r²SCAN the bands are far from parabolic, so the band mass is rough, and so is a shallow level's depth. Only the nearest neighbours are listed, so longer bonds may be left out."], "on_the_method": {"known_error": "Twenty donors' levels were 0.13 eV from measured ones on average, but the eight deeper than 0.1 eV were 0.3 off and the worst 1.2."}}, "run_times": {"this_property": ["Our DFT code, r²SCAN single point, 2 runs (8 atoms): 6 s (48 k-points) and 18 s (200 k-points) on 4 vCPUs (AMD EPYC).", "Our DFT code, r²SCAN single point with band energies (8 atoms, 96 k-points, bands at 194 k-points): 19 s on 16 vCPUs (AMD EPYC).", "Our DFT code, r²SCAN single point with band energies, 3 runs (8 atoms, 96 k-points): from 13 s (bands at 6 k-points) to 19 s (bands at 16 k-points) on 4 vCPUs (AMD EPYC), summing to 48 s.", "Our DFT code, HSE06 single point with band energies, 2 runs (8 atoms, 75 k-points): 2.7 min (bands at 5 k-points) and 2.9 min (bands at 2 k-points) on 16 vCPUs.", "Our DFT code, HSE06 single point (8 atoms, 75 k-points): 60 s on 16 vCPUs (AMD EPYC).", "Our DFT code, r²SCAN single point with band energies (8 atoms, 75 k-points, bands at 4 k-points): 10 s on 4 vCPUs (AMD EPYC 9R45).", "Our DFT code, r²SCAN DFPT permittivity and Born charges with their ground state (8 atoms, 48 k-points): 8.1 min on 4 vCPUs (Intel Xeon 6975P-C).", "Our DFT code, r²SCAN DFPT Γ-point phonons with their ground state (8 atoms, 48 k-points): 46 min on 4 vCPUs (AMD EPYC).", "pydefect, finite-size charge corrections, 16 runs: 2 to 4 s each on 4 vCPUs, summing to 42 s.", "Its runs, timed or not, include those on the perfect crystal, and the semilocal search for the defect's structures."]}}